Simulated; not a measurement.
{"formula": "NbIr7", "space_group": "Fm-3m", "property": "relaxed structure and formation energy", "method": {"name": "r²SCAN", "program": "dft", "known_error": "On alloys and other crystals with few anions or none in our tests, it missed measured formation enthalpies by 0.05 eV per atom and volumes by 1.5% on average. Its competing phases and elements may have used any of our builds. Put on one zero, their energies agreed within 0.13 meV per atom in nine of ten, but about one magnetic run in fifty ended in another state."}, "notes": ["A learned potential took the relaxation's first steps, and DFT finished it. No distortion of lower symmetry was looked for, except any that an order of spins or orbitals brings, so the crystal may be unstable against one.", "The values with spin–orbit coupling rest on a further run, with no atom moved. All the others leave it out.", "The hull is built from a list of measured and predicted phases of these elements, in the same method. Most of those were relaxed by a learned potential and then loosely by DFT, which in a few left the potential's cell as it was.", "In our tests the cohesive energies of 22 transition metals missed by 0.4 eV per atom on average, and a compound carries its elements' errors in proportion.", "The states at the Fermi level are averaged over about 0.1 eV.", "A label such as Ir1 counts that element's sites, in the structure's order.", "The formation energy is relative to bcc Nb and fcc Ir.", "Our list of phases has no other structure of this formula, so none was compared."], "structure": {"cell": {"a": 7.746}, "sites": [["Nb", "4a", 0, 0, 0], ["Ir", "4b", 0.5, 0.5, 0.5], ["Ir", "24d", 0, 0.25, 0.25]], "relaxed_in": "r²SCAN", "before_relaxation": {"source": "a calculated one from the Alexandria database", "space_group": "Fm-3m", "cell": {"a": 7.802}, "sites": [["Nb", "4a", 0, 0, 0], ["Ir", "4b", 0.5, 0.5, 0.5], ["Ir", "24d", 0, 0.25, 0.25]]}}, "values": {"formation_energy_eV_per_atom": -0.301, "energy_above_hull_meV_per_atom": 43, "cohesive_energy_eV_per_atom": 7.34, "band_gap_eV": 0.0, "states_at_fermi_level_per_eV_per_atom": 0.77, "unenhanced_sommerfeld_coefficient_mJ_per_K2_per_mol_of_atoms": 1.8, "density_g_per_cm3": 20.56, "volume_Å3_per_atom": 14.52, "magnetic_order": "none", "formation_energy_with_spin_orbit_eV_per_atom": -0.297, "band_gap_with_spin_orbit_eV": 0.0, "states_at_fermi_level_with_spin_orbit_per_eV_per_atom": 0.75, "dimensions_of_bonding": 3, "is_polar": false, "nearest_neighbours_Å": {"Ir–Ir": 2.74, "Nb–Ir": 2.74}, "neighbours": {"Nb": "12 Ir at 2.74 Å [cuboctahedron]", "Ir1": "12 Ir at 2.74 Å [cuboctahedron]", "Ir2": "2 Nb at 2.74 Å and 10 Ir at 2.74 Å [cuboctahedron]"}, "lowest_mixture_of_other_formulas": [{"formula": "NbIr3", "space_group": "P6_3/mmc", "share_of_atoms": 0.5, "formation_energy_eV_per_atom": -0.687, "structure_is_by_analogy": true}, {"formula": "Ir", "share_of_atoms": 0.5}], "energy_above_that_mixture_meV_per_atom": 43}, "notes_on_the_results": {"notes": ["The NbIr₃ in the mixture lies 9 meV per atom below a measured form, which is in space group Pm-3m (COD 1538111).", "No lower state came from starting with parallel or opposed spins."]}, "run_times": {"relaxation_and_ground_state": ["The learned potential PET-MAD, first guess at the structure, which DFT may not use (8 atoms): 10 s on 4 vCPUs (AMD EPYC).", "r²SCAN single point, 14 runs (8 atoms): from 5 s (432 k-points, light settings) to 12 s (7×7×7 k-mesh, spin-polarised, light settings) on 4 vCPUs (AMD EPYC), summing to 1.8 min.", "r²SCAN single point, 2 runs (16 atoms, spin-polarised, light settings): 12 s (256 k-points) and 14 s (216 k-points) on 16 vCPUs.", "r²SCAN relaxation (8 atoms, 7×7×7 k-mesh, 5 steps): 10 s on 4 vCPUs (AMD EPYC).", "r²SCAN single point with band energies (8 atoms, 7×7×7 k-mesh, bands at 72 k-points): 8 s on 4 vCPUs (AMD EPYC).", "r²SCAN single point with density of states (8 atoms, 6×6×6 k-mesh, 12×12×12 k-mesh for the density of states): 8 s on 4 vCPUs (AMD EPYC).", "r²SCAN+SOC single point with density of states (8 atoms, 6×6×6 k-mesh, 12×12×12 k-mesh for the density of states): 12 s on 16 vCPUs (AMD EPYC).", "Together these used 20 vCPU-minutes."]}}